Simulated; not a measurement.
{"formula": "Sc4Si2C", "space_group": "C2/m", "property": "electric field gradients and quadrupole couplings", "method": {"name": "r²SCAN", "program": "dft", "known_error": "These runs use the DFT code's usual PAW data, as the ground state did."}, "notes": ["The gradients are for atoms at rest. Vzz is the tensor's principal value of largest size. A coupling is the size of eQVzz/h, for the isotope's tabulated quadrupole moment Q (Stone, IAEA, INDC(NDS)-0833, 2021). A site's number counts its element's sites in the structure's order.", "The gradients are those of the magnetic state, whose order, uneven filling of the orbitals or slight distortion can give a site a gradient or an asymmetry that the structure's symmetry forbids. Where it makes a site's atoms differ, the largest is given. An NQR line leaves out the hyperfine field of that order, which would split it."], "caution": "Some of these results are doubtful; see the notes after them.", "values": {"sites": {"Sc1": {"Vzz_1e21_V_per_m2": -5.22, "asymmetry": 0.21, "Vzz_axis": "towards a neighbouring C", "isotope": "45Sc", "quadrupole_coupling_size_MHz": 27.8, "highest_NQR_line_MHz": 5.93}, "Sc2": {"Vzz_1e21_V_per_m2": 3.21, "asymmetry": 0.48, "Vzz_axis": "along c", "isotope": "45Sc", "quadrupole_coupling_size_MHz": 17.1, "highest_NQR_line_MHz": 3.57}, "Si": {"Vzz_1e21_V_per_m2": 1.61, "asymmetry": 0.22}, "C": {"Vzz_1e21_V_per_m2": 0.99, "asymmetry": 0.69}}}, "structure": {"cell": {"a": 10.645, "b": 3.646, "c": 7.596, "beta": 123.92}, "sites": [["Sc", "4i", 0.0844, 0, 0.3461], ["Sc", "4i", 0.341, 0, 0.9302], ["Si", "4i", 0.3763, 0, 0.3449], ["C", "2a", 0, 0, 0]], "relaxed_in": "r²SCAN", "starting_structure": "a calculated one from the Alexandria database"}, "ground_state": {"method": "r²SCAN", "program": "dft", "energy_above_hull_meV_per_atom": 96, "magnetic_order": "ferromagnetic", "kind_of_order_is_decided_in_this_method": false}, "notes_on_the_results": {"notes": ["At Si and C, a coarser mesh of k-points may change the gradient by up to a quarter, or by 0.04 × 10²¹ V/m² where it is small.", "The remaining notes are on the crystal's structure and ground state.", "DFT often gives a metal weak moments that the real one lacks, so this one's may not be real."]}, "run_times": {"this_property": ["r²SCAN single point with electric field gradients (7 atoms, 3,267 k-points, spin-polarised): 2.6 min on 16 vCPUs (Intel Xeon).", "r²SCAN single point with electric field gradients on a coarser k-mesh as a check (7 atoms, 1,512 k-points, spin-polarised): 39 s on 16 vCPUs (Intel Xeon).", "Together these used 52 vCPU-minutes."]}}